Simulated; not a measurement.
{"formula": "Y2Ni5Ge3", "space_group": "Cmc2_1", "property": "plasma frequency and Fermi velocity", "method": {"name": "r²SCAN", "program": "The DFT code and BoltzTraP2 26.3.1", "known_error": "In our tests on 28 metals, its plasma frequencies missed the measured ones by 13% in the median and were mostly too high, most of all in the magnets Fe and FeSn, at 1.7 and 2.6 times the measured."}, "notes": ["BoltzTraP2 interpolated the bands from 2189 irreducible k-points. The sums over the Fermi surface are at 300 K, without spin–orbit coupling. The plasma frequency is Drude's, unscreened. All electrons are taken to have one mean free path λ, which isn't calculated. Correlations that make electrons heavier are left out."], "values": {"plasma_frequency_eV": 2.65, "rms_fermi_velocity_1e5_m_per_s": 2.43, "resistivity_times_mean_free_path_1e-16_ohm_m2": 19.1, "lowest_plasma_frequency_eV": 2.17, "highest_plasma_frequency_eV": 3.32, "resistivity_times_mean_free_path_along_best_axis_1e-16_ohm_m2": 12.3, "resistivity_times_mean_free_path_along_worst_axis_1e-16_ohm_m2": 29.3}, "structure": {"cell": {"a": 3.913, "b": 23.355, "c": 6.687}, "sites": [["Y", "4a", 0, 0.0218, 0], ["Y", "4a", 0, 0.342, 0.4624], ["Ni", "4a", 0, 0.1052, 0.6637], ["Ni", "4a", 0, 0.2123, 0.6699], ["Ni", "4a", 0, 0.213, 0.3004], ["Ni", "4a", 0, 0.3515, 0.9929], ["Ni", "4a", 0, 0.4475, 0.8203], ["Ge", "4a", 0, 0.113, 0.2982], ["Ge", "4a", 0, 0.2542, 0.985], ["Ge", "4a", 0, 0.4481, 0.1914]], "relaxed_in": "r²SCAN", "starting_structure": "a calculated one from the Alexandria database"}, "ground_state": {"method": "r²SCAN", "program": "dft", "energy_above_hull_meV_per_atom": 48, "magnetic_order": "none"}, "notes_on_the_results": {"notes": ["The plasma frequency is 3.32 eV along a, 2.29 along c and 2.17 along b, with a root mean square of 2.65. On their own k-mesh, these sums have 0.69 states per eV and atom at the Fermi level.", "The resistivity times λ is 12.3 × 10⁻¹⁶ Ω m² along a, 23.7 along c and 29.3 along b, with a harmonic mean of 19.1."]}, "run_times": {"this_property": ["r²SCAN single point with band energies, 13 runs (20 atoms, 144 k-points): from 37 s (bands at 62 k-points) to 2.5 min (bands at 547 k-points) on 16 vCPUs (AMD EPYC), summing to 18 min.", "BoltzTraP2, band interpolation and Boltzmann transport, 5 runs (20 atoms, 12 bands): from 4 s (62 irreducible k-points) to 38 s (2,189 irreducible k-points) on 4 vCPUs (AMD EPYC), summing to 57 s.", "Together these used 5.0 vCPU-hours."]}}